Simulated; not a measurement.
{"formula": "Fe2MnSn", "space_group": "I4mm", "property": "Mössbauer parameters", "of": {"nucleus": "119Sn"}, "method": {"name": "r²SCAN", "program": "dft", "known_error": "In our tests its isomer shifts missed 27 measured ones by 0.12 mm/s on average, and its splittings were typically a quarter off, and too large for tin(II)."}, "notes": ["The parameters are for atoms at rest. Velocities are for the γ ray of 23.87 keV. The splitting has the sign of eQVzz, for the excited level's tabulated quadrupole moment Q of −132 mb (Stone, IAEA, INDC(NDS)-0833, 2021).", "The hyperfine field rests on the calculated magnetic order, leaves out its orbital and dipolar parts, and isn't given as a value. At Sb in Pd₂MnSb it was 15% too large (Phys. Rev. C 13, OSTI 7362589).", "The isomer shift is against CaSnO₃ or SnO₂, from the density at the nucleus by a straight line that is fitted to the measured shifts of 27 sites. How well it ranks similar crystals hasn't been tested.", "Spin–orbit coupling is left out, which can move the gradients at and beside Sn. In our tests it moved some heavy elements' by next to nothing, and Bi's in Bi₂Se₃ by over half.", "The gradients are those of the magnetic state, whose order, uneven filling of the orbitals or slight distortion can give a site a gradient or an asymmetry that the structure's symmetry forbids.", "The remaining notes are on the crystal's structure and ground state.", "r²SCAN puts the magnetic metals Cr, Fe and Co too low in energy beside many of their compounds, so one that has been made can seem unstable, most of all where that element is among its competing phases. r²SCAN puts grey tin, the reference for Sn, about 0.1 eV per atom too far below white tin, the metal (against the real difference in Mehl et al., arXiv:2010.07168). So a metal's formation energy can be about 0.1 eV too high for each Sn atom, as our fit to measured intermetallics also finds, with a wide scatter. That changes its energy above the hull only where elemental Sn is a competing phase.", "r²SCAN can give a metal moments that are too large, or that the real one lacks, and can choose the wrong order."], "structure": {"cell": {"a": 3.893, "c": 7.733}, "sites": [["Fe", "4b", 0, 0.5, 0], ["Mn", "2a", 0, 0, 0.2447], ["Sn", "2a", 0, 0, 0.7509]], "relaxed_in": "r²SCAN", "starting_structure": "a calculated one from the Alexandria database"}, "values": {"sites": {"Sn": {"isomer_shift_mm_per_s": 1.36, "quadrupole_splitting_mm_per_s": -0.3, "Vzz_1e21_V_per_m2": 3.58, "asymmetry": 0, "Vzz_axis": "along c", "contact_hyperfine_field_T": null}}}, "ground_state": {"method": "r²SCAN", "program": "dft", "energy_above_hull_meV_per_atom": 132, "magnetic_order": "antiferromagnetic"}, "notes_on_the_results": {"notes": ["At Sn the calculation gives a contact hyperfine field of size 8.5 T.", "By Löwdin's projections, Sn's valence shell holds 1.45 s and 3.54 p electrons, of which the p orbital along the axis of Vzz holds 1.18 electrons, and the two across it 1.18 each on average. These counts move charge from anions to cations, so they compare only between sites with like neighbours, and to about 0.03 electron. In our tests an imbalance of under 0.2 electron followed the gradient poorly. In a few test crystals an s electron was worth about +3.6 mm/s of shift, and a p electron −0.4.", "The remaining notes are on the crystal's structure and ground state.", "The crystal's structure is within 0.1 Å of space group I4/mmm.", "The crystal's relaxation began in space group Fm-3m with 4 atoms in the primitive cell, and didn't keep that symmetry."]}, "run_times": {"this_property": ["r²SCAN single point with electric field gradients, 2 runs (8 atoms, spin-polarised): 32 s (1,536 k-points) and 54 s (3,388 k-points) on 16 vCPUs (AMD EPYC).", "r²SCAN single point (8 atoms, 810 k-points, spin-polarised): 62 s on 4 vCPUs (AMD EPYC).", "Together these used 27 vCPU-minutes."]}}